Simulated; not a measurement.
{"formula": "NaLuS2", "space_group": "R-3m", "property": "point defect", "of": {"defect": "interstitial Na"}, "method": {"name": "DD-RSH-CAM supercell at one k-point, with the atoms held where r²SCAN left them after a search in PBEsol, and corrected for its size", "program": "VASP 6.6.1, with our DFT code for the band gap and the permittivities, and pydefect 0.10.1 for the correction"}, "notes": ["Charges from +1 to −1 were calculated, in a supercell of 48 atoms whose images lie 10.4 Å apart. There, at one mean-value k-point, away from Γ, VASP relaxed six defect structures with PBEsol, and then, with r²SCAN, the best at each charge that the defect held. A relaxation stops, often at its first step in the second functional, once it is predicted to gain under 4 meV more in the first or 8 meV in the second, and that gain is counted. One that runs out of steps may have up to 50 meV left. The size correction (after Kumagai and Oba) uses a static permittivity of 8.2 to 14.1 by axis.", "Only its likeliest places were calculated, so a lower one may have been missed. Only the nearest neighbours are listed, so longer bonds may be left out.", "A shallow level's depth isn't the hybrid's own, since the model takes its mass and permittivity from the study in r²SCAN.", "The remaining notes are on the crystal's structure and ground state.", "The gap in r²SCAN is typically 20 to 30% too narrow, by our tests."], "caution": "Some of these results are doubtful; see the notes after them.", "values": {"host_band_gap_eV": 4.01, "stable_charges": [1, 0], "transition_levels": [{"charges": "+1/0", "above_valence_band_eV": 3.96, "below_conduction_band_eV": 0.05, "kind": "shallow donor"}]}, "structure": {"cell": {"a": 3.886, "c": 19.825}, "sites": [["Na", "3a", 0, 0, 0], ["Lu", "3b", 0, 0, 0.5], ["S", "6c", 0, 0, 0.2414]], "relaxed_in": "r²SCAN", "starting_structure": "a measured one from the Crystallography Open Database"}, "ground_state": {"method": "r²SCAN", "program": "our DFT code", "energy_above_hull_meV_per_atom": 0, "magnetic_order": "none"}, "notes_on_the_results": {"notes": ["VASP then ran DD-RSH-CAM on two of the defect's structures and on the perfect cell, with the atoms held. Those are the states that were stable in r²SCAN or might become so, and the hybrid hasn't tested any other charge. The valence-band top is the perfect cell's highest level, moved by r²SCAN's step from its k-point to the true top, and the gap of 4.0 eV is DD-RSH-CAM's by our DFT code. DD-RSH-CAM's share of exact exchange falls from 100% at short range to 21% at long range, which is the inverse of the crystal's electronic permittivity, and is half way between at 0.4 Å.", "As the Fermi level rises through the gap, the defect's charge goes from +1 to 0. (+1/0) is shallow: no deeper state of its electron was found, and a hydrogen-like model with a calculated band mass of 0.52 free-electron masses binds it by roughly 0.05 eV. No negative state was found to be stable in the gap.", "Counting from the valence-band top, the study from r²SCAN's energies, in HSE06's gap of 3.3 eV, has (+1/0) shallow, about 0.05 eV from the conduction-band bottom by a hydrogen-like model.", "At a charge of +1, it has 4 S at 2.46 to 2.61 Å and 3 Na at 2.75 Å.", "In DD-RSH-CAM some of the charge is in a band at a charge of 0, so that state is left out.", "These further numbers aren't settled. A state at a charge of 0 isn't counted, since some of the charge is in a band. If it is counted, then by DD-RSH-CAM's own states, at +1 and 0, (+1/0) lies 0.26 eV below the conduction-band bottom. The energy of so spread an electron depends on the cell. At its one k-point, the perfect crystal's lowest empty level lies 0.32 eV above the conduction-band bottom, and the electron gains up to 0.37 eV by exchange with itself."], "on_the_method": {"known_error": "This sort of defect wasn't checked systematically, but donors' levels deeper than 0.1 eV were 0.4 eV from measured ones on average, and anion vacancies' 0.2 eV."}}, "run_times": {"this_property": ["Our DFT code, r²SCAN DFPT permittivity and Born charges with their ground state (4 atoms, 108 k-points, further k-points of its own for the field's response): 9 s on 4 vCPUs (AMD EPYC).", "Our DFT code, RPA@r²SCAN dielectric matrix at one q-point with its ground state (4 atoms, 4 k-points, 776 empty bands, 150 eV screening cutoff): 4 s on 4 vCPUs (AMD EPYC).", "Our DFT code, DD-RSH-CAM single point (4 atoms, 108 k-points): 27 s on 16 vCPUs (AMD EPYC).", "Our DFT code, r²SCAN single point (4 atoms, 108 k-points): 4 s on 4 vCPUs (Intel Xeon).", "Our DFT code, HSE06 single point (4 atoms, 108 k-points): 8 s on 16 vCPUs (AMD EPYC).", "Our DFT code, r²SCAN single point with band energies (4 atoms, 256 k-points, bands at 4 k-points): 8 s on 4 vCPUs (Intel Xeon).", "Our DFT code, r²SCAN DFPT Γ-point phonons, permittivity and Born charges with their ground state (4 atoms, 108 k-points, further k-points of its own for the field's response): 42 s on 4 vCPUs (Intel Xeon).", "pydefect, finite-size charge corrections, 7 runs: 2 to 4 s each on 4 vCPUs, summing to 16 s.", "Its runs, timed or not, include those on the perfect crystal, and the semilocal search for the defect's structures."]}}